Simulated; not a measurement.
{"material": "monolayer phosphorene on Ag(111)", "family": "contacts to monolayer semiconductors", "design": {"channel": "phosphorene", "contact": "Ag", "face": null}, "system": "monolayer phosphorene on Ag(111)", "channel": "phosphorene", "contact": "Ag", "contact_structure": "fcc", "contact_face": "(111)", "method": "One unstrained sheet on a slab of the contact, relaxed in r²SCAN+rVV10 by our DFT code, with 0.1 eV of Gaussian smearing, from a structure that the learned potential PET-MAD had chosen and relaxed. The free sheet's HSE06 band edges, with spin–orbit shifts from r²SCAN in VASP, are placed by the electrostatic potential at the sheet's innermost atoms. The values are the cells' weighted mean.", "check_against_measurements": {"summary": "Against published spectra of 18 monolayers on clean conductors (such as those of Bruix et al.), hole barriers were 0.20 eV off (root mean square, and 0.64 at worst), and the change from one channel to another 0.13 eV off, while three monolayer transistors' electron barriers (Xing et al. and Liu et al.) were 0.16 to 0.63 eV under the calculated ones. The change from one contact to another is much less sure: in those spectra it was 0.23 eV off, no better than predicting no change (0.20), and in devices, mostly of thicker flakes that were calculated as one sheet, it was 0.34 eV off against 0.42, a gain that rests on one laboratory's series, with only 5 of 14 large calculated changes measured at half their size or more. One more measured contact gave no result, as its relaxation didn't settle. A later comparison, with one spectrum each of MoSSe, WSSe, PtTe₂, phosphorene, arsenene and PbI₂ (such as that of Sakano et al.), was worse: their hole barriers were 0.38 eV off (0.73 for phosphorene), and a change of channel 0.41 eV, against 0.73 for predicting none. Beyond those, only the dichalcogenides of Mo and W, PtSe₂, InSe and GaSe were compared. The other properties, the metallic compounds and most of the other contacts weren't.", "properties": {"electron barrier": {"bar": "missed, with an error of 0.23 eV in a change of contact in spectra, against 0.20 for predicting no change, though it met the bar in devices and, over all the spectra, for a change of channel", "least_change_taken_as_resolved": "0.45 eV"}, "hole barrier": {"bar": "missed, with an error of 0.23 eV in a change of contact in spectra, against 0.20 for predicting no change, though it met the bar in devices and, over all the spectra, for a change of channel", "least_change_taken_as_resolved": "0.45 eV"}}, "failed": {"a barrier's change between two contacts, against spectra": "an error in a change of 0.23 eV, against a bar of 0.40 and 0.20 for predicting no change, though it beat that against devices"}}, "limits": "This is an ideal, clean and static contact to an undoped sheet, unlike a metal that is evaporated straight onto one. The free sheet's edges are moved rigidly, which leaves out the contact's screening of the gap and the mixing of their states. Barriers read from transistors can be far lower. Only pure Fe, Co and Ni have spin, and no charge density wave is looked for. The sheet can shift one thin slab's work function by up to about 0.3 eV.", "caution": "Some of these results are doubtful; see the notes after them.", "definitions": "The electron barrier is the sheet's conduction edge less the Fermi level, and the hole barrier the Fermi level less its valence edge. The spacing is between the two facing planes of atoms. The work of separation parts the two without letting either relax.", "free_sheet": {"structure": "black phosphorus", "lattice_A": [3.287, 4.587], "ionisation_energy_eV": 5.432, "electron_affinity_eV": 3.915}, "values": {"electron_barrier_eV": 0.445, "hole_barrier_eV": 1.072, "work_function_of_slab_underside_eV": 4.646, "vacuum_level_change_on_adding_sheet_eV": -0.05, "rigid_work_of_separation_J_per_m2": 0.863, "spacing_between_outer_planes_A": 2.688}, "cells": [{"contact_thickness": "4 planes", "contact_strains": [-0.0227, -0.0354], "area_A2": 135.67, "weight": 0.5, "values": {"electron_barrier_eV": 0.45, "hole_barrier_eV": 1.067, "work_function_of_slab_underside_eV": 4.652, "vacuum_level_change_on_adding_sheet_eV": -0.048, "rigid_work_of_separation_J_per_m2": 0.861, "spacing_between_outer_planes_A": 2.68}, "largest_force_eV_per_A": 0.038, "structure_from_learned_potential": {"cell_A": [[3.287, 9.173, 0.0], [-13.147, 4.587, 0.0], [0.0, 0.0, 26.091]], "symbols": ["P", "P", "P", "P", "P", "P", "P", "P", "P", "P", "P", "P", "P", "P", "P", "P", "P", "P", "P", "P", "P", "P", "P", "P", "P", "P", "P", "P", "P", "P", "P", "P", "P", "P", "P", "P", "Ag", "Ag", "Ag", "Ag", "Ag", "Ag", "Ag", "Ag", "Ag", "Ag", "Ag", "Ag", "Ag", "Ag", "Ag", "Ag", "Ag", "Ag", "Ag", "Ag", "Ag", "Ag", "Ag", "Ag", "Ag", "Ag", "Ag", "Ag", "Ag", "Ag", "Ag", "Ag", "Ag", "Ag", "Ag", "Ag", "Ag", "Ag", "Ag", "Ag", "Ag", "Ag", "Ag", "Ag", "Ag", "Ag", "Ag", "Ag", "Ag", "Ag", "Ag", "Ag", "Ag", "Ag", "Ag", "Ag", "Ag", "Ag", "Ag", "Ag", "Ag", "Ag", "Ag", "Ag", "Ag", "Ag", "Ag", "Ag", "Ag", "Ag", "Ag", "Ag", "Ag", "Ag", "Ag", "Ag", "Ag", "Ag", "Ag", "Ag"], "positions_A": [[-20.416, 14.01, 19.091], [-18.766, 15.461, 19.068], [-18.76, 16.238, 16.911], [-20.415, 17.697, 16.862], [-20.402, 18.58, 18.991], [-18.771, 20.035, 18.995], [-18.764, 20.911, 16.871], [-20.437, 22.372, 16.916], [-17.129, 14.001, 19.059], [-15.478, 15.446, 19.05], [-15.48, 16.25, 16.909], [-17.126, 17.74, 16.888], [-17.125, 18.595, 19.012], [-15.483, 20.038, 18.982], [-15.505, 20.927, 16.868], [-17.136, 22.416, 16.94], [-13.843, 13.986, 19.046], [-12.196, 15.435, 19.061], [-12.188, 16.23, 16.921], [-13.826, 17.716, 16.879], [-13.85, 18.582, 19.008], [-12.211, 20.032, 19.042], [-12.219, 20.856, 16.911], [-13.837, 22.374, 16.916], [-10.573, 9.423, 19.06], [-8.925, 10.872, 19.066], [-8.937, 11.659, 16.928], [-10.53, 13.194, 16.928], [-10.539, 13.993, 19.063], [-8.893, 15.443, 19.04], [-8.9, 16.272, 16.908], [-10.565, 17.743, 16.896], [-10.555, 18.596, 19.031], [-8.922, 20.051, 19.005], [-8.906, 20.907, 16.869], [-10.577, 22.348, 16.892], [-0.049, 0.015, 14.316], [1.691, 4.6, 14.314], [-0.503, 2.773, 14.219], [-2.648, 0.964, 14.414], [1.148, 7.319, 14.238], [-0.965, 5.495, 14.434], [-3.152, 3.706, 14.23], [-5.292, 1.861, 14.317], [-1.446, 8.292, 14.228], [-3.566, 6.433, 14.312], [-5.778, 4.611, 14.29], [-7.928, 2.762, 14.222], [-4.091, 9.185, 14.312], [-6.205, 7.325, 14.241], [-8.391, 5.534, 14.461], [-10.531, 3.72, 14.237], [-6.727, 10.084, 14.416], [-8.848, 8.256, 14.21], [-11.048, 6.431, 14.316], [-9.332, 11.022, 14.316], [-8.819, 12.536, 11.881], [-10.462, 7.95, 11.881], [0.548, 1.529, 11.881], [1.698, 8.867, 11.881], [2.191, 6.115, 11.881], [0.055, 4.281, 11.881], [-2.082, 2.446, 11.881], [-0.931, 9.785, 11.881], [-0.438, 7.033, 11.881], [-2.574, 5.198, 11.881], [-4.711, 3.364, 11.881], [-3.56, 10.702, 11.881], [-3.068, 7.95, 11.881], [-5.204, 6.115, 11.881], [-7.34, 4.281, 11.881], [-6.19, 11.619, 11.881], [-5.697, 8.867, 11.881], [-7.833, 7.033, 11.881], [-9.97, 5.198, 11.881], [-8.326, 9.785, 11.881], [-7.778, 11.314, 9.452], [-9.422, 6.727, 9.452], [-11.558, 4.892, 9.452], [2.739, 7.644, 9.452], [-9.915, 9.479, 9.452], [1.096, 3.058, 9.452], [-1.041, 1.223, 9.452], [0.11, 8.562, 9.452], [0.603, 5.81, 9.452], [-1.534, 3.975, 9.452], [-3.67, 2.14, 9.452], [-2.52, 9.479, 9.452], [-2.027, 6.727, 9.452], [-4.163, 4.892, 9.452], [-6.299, 3.058, 9.452], [-5.149, 10.396, 9.452], [-4.656, 7.644, 9.452], [-6.792, 5.81, 9.452], [-8.929, 3.975, 9.452], [-7.285, 8.562, 9.452], [-6.738, 10.09, 7.0], [-8.381, 5.504, 7.0], [-10.517, 3.669, 7.0], [-9.367, 11.008, 7.0], [-8.874, 8.256, 7.0], [-11.01, 6.421, 7.0], [0.0, 0.0, 7.0], [1.15, 7.338, 7.0], [1.643, 4.586, 7.0], [-0.493, 2.752, 7.0], [-2.629, 0.917, 7.0], [-1.479, 8.256, 7.0], [-0.986, 5.504, 7.0], [-3.122, 3.669, 7.0], [-5.259, 1.835, 7.0], [-4.108, 9.173, 7.0], [-3.615, 6.421, 7.0], [-5.752, 4.586, 7.0], [-7.888, 2.752, 7.0], [-6.245, 7.338, 7.0]]}, "structure_after_dft": {"cell_A": [[3.287, 9.173, 0.0], [-13.147, 4.587, 0.0], [0.0, 0.0, 26.091]], "symbols": ["P", "P", "P", "P", "P", "P", "P", "P", "P", "P", "P", "P", "P", "P", "P", "P", "P", "P", "P", "P", "P", "P", "P", "P", "P", "P", "P", "P", "P", "P", "P", "P", "P", "P", "P", "P", "Ag", "Ag", "Ag", "Ag", "Ag", "Ag", "Ag", "Ag", "Ag", "Ag", "Ag", "Ag", "Ag", "Ag", "Ag", "Ag", "Ag", "Ag", "Ag", "Ag", "Ag", "Ag", "Ag", "Ag", "Ag", "Ag", "Ag", "Ag", "Ag", "Ag", "Ag", "Ag", "Ag", "Ag", "Ag", "Ag", "Ag", "Ag", "Ag", "Ag", "Ag", "Ag", "Ag", "Ag", "Ag", "Ag", "Ag", "Ag", "Ag", "Ag", "Ag", "Ag", "Ag", "Ag", "Ag", "Ag", "Ag", "Ag", "Ag", "Ag", "Ag", "Ag", "Ag", "Ag", "Ag", "Ag", "Ag", "Ag", "Ag", "Ag", "Ag", "Ag", "Ag", "Ag", "Ag", "Ag", "Ag", "Ag", "Ag", "Ag"], "positions_A": [[-20.419, 14.011, 19.132], [-18.761, 15.464, 19.122], [-18.752, 16.232, 16.944], [-20.408, 17.709, 16.893], [-20.401, 18.575, 19.047], [-18.77, 20.041, 19.057], [-18.762, 20.907, 16.901], [-20.435, 22.383, 16.93], [-17.121, 13.995, 19.099], [-15.478, 15.459, 19.096], [-15.47, 16.248, 16.922], [-17.12, 17.752, 16.914], [-17.122, 18.591, 19.067], [-15.484, 20.052, 19.056], [-15.505, 20.91, 16.91], [-17.13, 22.426, 16.962], [-13.842, 13.988, 19.098], [-12.19, 15.442, 19.116], [-12.194, 16.228, 16.951], [-13.824, 17.742, 16.919], [-13.846, 18.585, 19.067], [-12.204, 20.046, 19.075], [-12.214, 20.862, 16.919], [-13.843, 22.386, 16.926], [-10.571, 9.417, 19.098], [-8.926, 10.882, 19.109], [-8.93, 11.646, 16.94], [-10.526, 13.206, 16.934], [-10.536, 13.987, 19.097], [-8.894, 15.452, 19.089], [-8.896, 16.26, 16.93], [-10.561, 17.746, 16.911], [-10.555, 18.593, 19.071], [-8.92, 20.057, 19.059], [-8.905, 20.9, 16.893], [-10.568, 22.37, 16.921], [-0.058, 0.02, 14.27], [1.688, 4.604, 14.252], [-0.51, 2.789, 14.199], [-2.657, 0.97, 14.276], [1.146, 7.336, 14.216], [-0.97, 5.502, 14.288], [-3.159, 3.704, 14.224], [-5.301, 1.874, 14.274], [-1.454, 8.29, 14.214], [-3.577, 6.444, 14.23], [-5.78, 4.614, 14.216], [-7.936, 2.78, 14.212], [-4.098, 9.188, 14.272], [-6.209, 7.344, 14.229], [-8.399, 5.542, 14.292], [-10.544, 3.723, 14.218], [-6.735, 10.095, 14.269], [-8.854, 8.26, 14.198], [-11.054, 6.446, 14.238], [-9.339, 11.038, 14.276], [-8.819, 12.536, 11.846], [-10.462, 7.95, 11.846], [0.548, 1.529, 11.846], [1.698, 8.867, 11.846], [2.191, 6.115, 11.846], [0.055, 4.281, 11.846], [-2.082, 2.446, 11.846], [-0.931, 9.785, 11.846], [-0.438, 7.033, 11.846], [-2.574, 5.198, 11.846], [-4.711, 3.364, 11.846], [-3.56, 10.702, 11.846], [-3.068, 7.95, 11.846], [-5.204, 6.115, 11.846], [-7.34, 4.281, 11.846], [-6.19, 11.619, 11.846], [-5.697, 8.867, 11.846], [-7.833, 7.033, 11.846], [-9.97, 5.198, 11.846], [-8.326, 9.785, 11.846], [-7.778, 11.314, 9.449], [-9.422, 6.727, 9.449], [-11.558, 4.892, 9.449], [2.739, 7.644, 9.449], [-9.915, 9.479, 9.449], [1.096, 3.058, 9.449], [-1.041, 1.223, 9.449], [0.11, 8.562, 9.449], [0.603, 5.81, 9.449], [-1.534, 3.975, 9.449], [-3.67, 2.14, 9.449], [-2.52, 9.479, 9.449], [-2.027, 6.727, 9.449], [-4.163, 4.892, 9.449], [-6.299, 3.058, 9.449], [-5.149, 10.396, 9.449], [-4.656, 7.644, 9.449], [-6.792, 5.81, 9.449], [-8.929, 3.975, 9.449], [-7.285, 8.562, 9.449], [-6.738, 10.09, 7.039], [-8.381, 5.504, 7.039], [-10.517, 3.669, 7.039], [-9.367, 11.008, 7.039], [-8.874, 8.256, 7.039], [-11.01, 6.421, 7.039], [0.0, 0.0, 7.039], [1.15, 7.338, 7.039], [1.643, 4.586, 7.039], [-0.493, 2.752, 7.039], [-2.629, 0.917, 7.039], [-1.479, 8.256, 7.039], [-0.986, 5.504, 7.039], [-3.122, 3.669, 7.039], [-5.259, 1.835, 7.039], [-4.108, 9.173, 7.039], [-3.615, 6.421, 7.039], [-5.752, 4.586, 7.039], [-7.888, 2.752, 7.039], [-6.245, 7.338, 7.039]]}}, {"contact_thickness": "5 planes", "contact_strains": [-0.0227, -0.0354], "area_A2": 135.67, "weight": 0.5, "values": {"electron_barrier_eV": 0.44, "hole_barrier_eV": 1.077, "work_function_of_slab_underside_eV": 4.639, "vacuum_level_change_on_adding_sheet_eV": -0.052, "rigid_work_of_separation_J_per_m2": 0.865, "spacing_between_outer_planes_A": 2.695}, "largest_force_eV_per_A": 0.036, "structure_from_learned_potential": {"cell_A": [[3.287, 9.173, 0.0], [-13.147, 4.587, 0.0], [0.0, 0.0, 28.523]], "symbols": ["P", "P", "P", "P", "P", "P", "P", "P", "P", "P", "P", "P", "P", "P", "P", "P", "P", "P", "P", "P", "P", "P", "P", "P", "P", "P", "P", "P", "P", "P", "P", "P", "P", "P", "P", "P", "Ag", "Ag", "Ag", "Ag", "Ag", "Ag", "Ag", "Ag", "Ag", "Ag", "Ag", "Ag", "Ag", "Ag", "Ag", "Ag", "Ag", "Ag", "Ag", "Ag", "Ag", "Ag", "Ag", "Ag", "Ag", "Ag", "Ag", "Ag", "Ag", "Ag", "Ag", "Ag", "Ag", "Ag", "Ag", "Ag", "Ag", "Ag", "Ag", "Ag", "Ag", "Ag", "Ag", "Ag", "Ag", "Ag", "Ag", "Ag", "Ag", "Ag", "Ag", "Ag", "Ag", "Ag", "Ag", "Ag", "Ag", "Ag", "Ag", "Ag", "Ag", "Ag", "Ag", "Ag", "Ag", "Ag", "Ag", "Ag", "Ag", "Ag", "Ag", "Ag", "Ag", "Ag", "Ag", "Ag", "Ag", "Ag", "Ag", "Ag", "Ag", "Ag", "Ag", "Ag", "Ag", "Ag", "Ag", "Ag", "Ag", "Ag", "Ag", "Ag", "Ag", "Ag", "Ag", "Ag", "Ag", "Ag", "Ag", "Ag"], "positions_A": [[-19.187, 16.71, 21.482], [-17.546, 18.157, 21.449], [-17.568, 19.027, 19.324], [-19.201, 20.516, 19.378], [-19.195, 21.302, 21.523], [-17.547, 22.752, 21.497], [-17.535, 23.548, 19.346], [-19.197, 25.0, 19.311], [-15.909, 16.704, 21.464], [-14.268, 18.153, 21.482], [-14.278, 18.976, 19.35], [-15.907, 20.483, 19.357], [-15.909, 21.294, 21.497], [-14.259, 22.74, 21.49], [-14.261, 23.554, 19.356], [-15.9, 25.049, 19.35], [-12.617, 16.715, 21.465], [-10.986, 18.17, 21.435], [-10.971, 19.039, 19.304], [-12.645, 20.478, 19.338], [-12.624, 21.28, 21.494], [-10.975, 22.728, 21.513], [-10.971, 23.52, 19.373], [-12.601, 25.013, 19.334], [-9.323, 12.106, 21.448], [-7.69, 13.561, 21.461], [-7.682, 14.422, 19.333], [-9.351, 15.888, 19.362], [-9.352, 16.717, 21.498], [-7.702, 18.163, 21.5], [-7.717, 18.958, 19.366], [-9.307, 20.496, 19.374], [-9.32, 21.282, 21.513], [-7.672, 22.731, 21.495], [-7.677, 23.551, 19.359], [-9.34, 25.023, 19.333], [-0.042, 0.011, 16.755], [1.687, 4.598, 16.758], [-0.448, 2.766, 16.771], [-2.645, 0.942, 16.661], [1.106, 7.351, 16.766], [-0.981, 5.48, 16.676], [-3.107, 3.662, 16.89], [-5.294, 1.87, 16.683], [-1.493, 8.297, 16.871], [-3.577, 6.452, 16.673], [-5.708, 4.593, 16.743], [-7.923, 2.772, 16.744], [-4.137, 9.193, 16.762], [-6.222, 7.342, 16.765], [-8.345, 5.489, 16.682], [-10.532, 3.7, 16.899], [-6.775, 10.093, 16.668], [-8.857, 8.243, 16.876], [-10.988, 6.423, 16.661], [-9.375, 11.057, 16.683], [-8.819, 12.536, 14.325], [-10.462, 7.95, 14.325], [0.548, 1.529, 14.325], [1.698, 8.867, 14.325], [2.191, 6.115, 14.325], [0.055, 4.281, 14.325], [-2.082, 2.446, 14.325], [-0.931, 9.785, 14.325], [-0.438, 7.033, 14.325], [-2.574, 5.198, 14.325], [-4.711, 3.364, 14.325], [-3.56, 10.702, 14.325], [-3.068, 7.95, 14.325], [-5.204, 6.115, 14.325], [-7.34, 4.281, 14.325], [-6.19, 11.619, 14.325], [-5.697, 8.867, 14.325], [-7.833, 7.033, 14.325], [-9.97, 5.198, 14.325], [-8.326, 9.785, 14.325], [-7.778, 11.314, 11.893], [-9.422, 6.727, 11.893], [-11.558, 4.892, 11.893], [2.739, 7.644, 11.893], [-9.915, 9.479, 11.893], [1.096, 3.058, 11.893], [-1.041, 1.223, 11.893], [0.11, 8.562, 11.893], [0.603, 5.81, 11.893], [-1.534, 3.975, 11.893], [-3.67, 2.14, 11.893], [-2.52, 9.479, 11.893], [-2.027, 6.727, 11.893], [-4.163, 4.892, 11.893], [-6.299, 3.058, 11.893], [-5.149, 10.396, 11.893], [-4.656, 7.644, 11.893], [-6.792, 5.81, 11.893], [-8.929, 3.975, 11.893], [-7.285, 8.562, 11.893], [-6.738, 10.09, 9.453], [-8.381, 5.504, 9.453], [-10.517, 3.669, 9.453], [-9.367, 11.008, 9.453], [-8.874, 8.256, 9.453], [-11.01, 6.421, 9.453], [0.0, 0.0, 9.453], [1.15, 7.338, 9.453], [1.643, 4.586, 9.453], [-0.493, 2.752, 9.453], [-2.629, 0.917, 9.453], [-1.479, 8.256, 9.453], [-0.986, 5.504, 9.453], [-3.122, 3.669, 9.453], [-5.259, 1.835, 9.453], [-4.108, 9.173, 9.453], [-3.615, 6.421, 9.453], [-5.752, 4.586, 9.453], [-7.888, 2.752, 9.453], [-6.245, 7.338, 9.453], [-5.697, 8.867, 7.0], [-7.34, 4.281, 7.0], [-6.19, 11.619, 7.0], [-8.326, 9.785, 7.0], [-7.833, 7.033, 7.0], [-9.97, 5.198, 7.0], [-8.819, 12.536, 7.0], [2.191, 6.115, 7.0], [-10.462, 7.95, 7.0], [0.548, 1.529, 7.0], [1.698, 8.867, 7.0], [-0.438, 7.033, 7.0], [0.055, 4.281, 7.0], [-2.082, 2.446, 7.0], [-0.931, 9.785, 7.0], [-3.068, 7.95, 7.0], [-2.574, 5.198, 7.0], [-4.711, 3.364, 7.0], [-3.56, 10.702, 7.0], [-5.204, 6.115, 7.0]]}, "structure_after_dft": {"cell_A": [[3.287, 9.173, 0.0], [-13.147, 4.587, 0.0], [0.0, 0.0, 28.523]], "symbols": ["P", "P", "P", "P", "P", "P", "P", "P", "P", "P", "P", "P", "P", "P", "P", "P", "P", "P", "P", "P", "P", "P", "P", "P", "P", "P", "P", "P", "P", "P", "P", "P", "P", "P", "P", "P", "Ag", "Ag", "Ag", "Ag", "Ag", "Ag", "Ag", "Ag", "Ag", "Ag", "Ag", "Ag", "Ag", "Ag", "Ag", "Ag", "Ag", "Ag", "Ag", "Ag", "Ag", "Ag", "Ag", "Ag", "Ag", "Ag", "Ag", "Ag", "Ag", "Ag", "Ag", "Ag", "Ag", "Ag", "Ag", "Ag", "Ag", "Ag", "Ag", "Ag", "Ag", "Ag", "Ag", "Ag", "Ag", "Ag", "Ag", "Ag", "Ag", "Ag", "Ag", "Ag", "Ag", "Ag", "Ag", "Ag", "Ag", "Ag", "Ag", "Ag", "Ag", "Ag", "Ag", "Ag", "Ag", "Ag", "Ag", "Ag", "Ag", "Ag", "Ag", "Ag", "Ag", "Ag", "Ag", "Ag", "Ag", "Ag", "Ag", "Ag", "Ag", "Ag", "Ag", "Ag", "Ag", "Ag", "Ag", "Ag", "Ag", "Ag", "Ag", "Ag", "Ag", "Ag", "Ag", "Ag", "Ag", "Ag", "Ag", "Ag"], "positions_A": [[-19.185, 16.705, 21.528], [-17.544, 18.168, 21.512], [-17.568, 19.014, 19.361], [-19.197, 20.529, 19.403], [-19.198, 21.302, 21.568], [-17.541, 22.756, 21.554], [-17.53, 23.536, 19.38], [-19.189, 25.011, 19.339], [-15.908, 16.698, 21.514], [-14.267, 18.161, 21.526], [-14.273, 18.979, 19.368], [-15.911, 20.496, 19.37], [-15.903, 21.286, 21.541], [-14.26, 22.752, 21.54], [-14.252, 23.545, 19.369], [-15.895, 25.055, 19.37], [-12.617, 16.708, 21.52], [-10.985, 18.176, 21.502], [-10.974, 19.027, 19.337], [-12.637, 20.496, 19.373], [-12.624, 21.28, 21.548], [-10.969, 22.734, 21.568], [-10.971, 23.51, 19.402], [-12.598, 25.029, 19.364], [-9.32, 12.102, 21.502], [-7.688, 13.571, 21.519], [-7.68, 14.422, 19.358], [-9.348, 15.906, 19.379], [-9.347, 16.71, 21.541], [-7.702, 18.177, 21.547], [-7.709, 18.948, 19.38], [-9.308, 20.506, 19.382], [-9.316, 21.276, 21.549], [-7.671, 22.742, 21.541], [-7.671, 23.545, 19.38], [-9.338, 25.028, 19.359], [-0.049, 0.025, 16.676], [1.675, 4.612, 16.708], [-0.457, 2.769, 16.683], [-2.652, 0.958, 16.632], [1.097, 7.357, 16.708], [-0.986, 5.498, 16.65], [-3.113, 3.672, 16.719], [-5.301, 1.872, 16.662], [-1.503, 8.305, 16.697], [-3.589, 6.45, 16.651], [-5.722, 4.607, 16.656], [-7.926, 2.778, 16.656], [-4.145, 9.207, 16.708], [-6.231, 7.349, 16.711], [-8.352, 5.51, 16.661], [-10.542, 3.71, 16.706], [-6.781, 10.112, 16.648], [-8.869, 8.257, 16.696], [-10.998, 6.427, 16.633], [-9.389, 11.059, 16.654], [-8.819, 12.536, 14.277], [-10.462, 7.95, 14.277], [0.548, 1.529, 14.277], [1.698, 8.867, 14.277], [2.191, 6.115, 14.277], [0.055, 4.281, 14.277], [-2.082, 2.446, 14.277], [-0.931, 9.785, 14.277], [-0.438, 7.033, 14.277], [-2.574, 5.198, 14.277], [-4.711, 3.364, 14.277], [-3.56, 10.702, 14.277], [-3.068, 7.95, 14.277], [-5.204, 6.115, 14.277], [-7.34, 4.281, 14.277], [-6.19, 11.619, 14.277], [-5.697, 8.867, 14.277], [-7.833, 7.033, 14.277], [-9.97, 5.198, 14.277], [-8.326, 9.785, 14.277], [-7.778, 11.314, 11.873], [-9.422, 6.727, 11.873], [-11.558, 4.892, 11.873], [2.739, 7.644, 11.873], [-9.915, 9.479, 11.873], [1.096, 3.058, 11.873], [-1.041, 1.223, 11.873], [0.11, 8.562, 11.873], [0.603, 5.81, 11.873], [-1.534, 3.975, 11.873], [-3.67, 2.14, 11.873], [-2.52, 9.479, 11.873], [-2.027, 6.727, 11.873], [-4.163, 4.892, 11.873], [-6.299, 3.058, 11.873], [-5.149, 10.396, 11.873], [-4.656, 7.644, 11.873], [-6.792, 5.81, 11.873], [-8.929, 3.975, 11.873], [-7.285, 8.562, 11.873], [-6.738, 10.09, 9.471], [-8.381, 5.504, 9.471], [-10.517, 3.669, 9.471], [-9.367, 11.008, 9.471], [-8.874, 8.256, 9.471], [-11.01, 6.421, 9.471], [0.0, 0.0, 9.471], [1.15, 7.338, 9.471], [1.643, 4.586, 9.471], [-0.493, 2.752, 9.471], [-2.629, 0.917, 9.471], [-1.479, 8.256, 9.471], [-0.986, 5.504, 9.471], [-3.122, 3.669, 9.471], [-5.259, 1.835, 9.471], [-4.108, 9.173, 9.471], [-3.615, 6.421, 9.471], [-5.752, 4.586, 9.471], [-7.888, 2.752, 9.471], [-6.245, 7.338, 9.471], [-5.697, 8.867, 7.058], [-7.34, 4.281, 7.058], [-6.19, 11.619, 7.058], [-8.326, 9.785, 7.058], [-7.833, 7.033, 7.058], [-9.97, 5.198, 7.058], [-8.819, 12.536, 7.058], [2.191, 6.115, 7.058], [-10.462, 7.95, 7.058], [0.548, 1.529, 7.058], [1.698, 8.867, 7.058], [-0.438, 7.033, 7.058], [0.055, 4.281, 7.058], [-2.082, 2.446, 7.058], [-0.931, 9.785, 7.058], [-3.068, 7.95, 7.058], [-2.574, 5.198, 7.058], [-4.711, 3.364, 7.058], [-3.56, 10.702, 7.058], [-5.204, 6.115, 7.058]]}}], "notes_on_the_results": {"known_limit": "For monolayer phosphorene on Ag(111), the barriers depend on where in the sheet its HSE06 edges are lined up. If r²SCAN+rVV10's potential is read at the face that is away from the contact, in place of the innermost atoms, the electron barrier is about 0.13 eV higher, and the hole barrier as much lower, which is 8% of the sheet's gap. Which reading is the better is untested here, so that is an uncertainty, and not a correction. Both come from the same runs of our DFT code, and differ because the contact doesn't shift the potential evenly through the sheet.", "notes": ["some of the sheet's atoms lie about a bond's length from the contact's, so mixed states may lie in its gap"]}, "run_times": ["starting structure from the learned potential PET-MAD, 2 runs (116 to 136 atoms): 55 to 62 s each on 16 vCPUs (AMD EPYC).", "r²SCAN+rVV10 relaxation in our DFT code, 2 runs (116 to 136 atoms): 470 to 636 s each on 60 vCPUs (AMD EPYC).", "r²SCAN+rVV10 single point in our DFT code, 2 runs (116 to 136 atoms): 148 to 221 s each on 60 vCPUs (AMD EPYC).", "r²SCAN+rVV10 single points on the whole and its two parts in our DFT code, 2 runs (116 to 136 atoms): 143 to 265 s each on 60 vCPUs (AMD EPYC)."]}